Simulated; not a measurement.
{"material": "LaScO₃/K₀.₅Ag₀.₅TaO₃ on NdScO₃(001)", "family": "junctions of perovskite oxides", "design": {"substrate": "NdScO3", "face": "001", "first": "LaScO3", "second": "K0.5Ag0.5TaO3"}, "junction": "LaScO₃/K₀.₅Ag₀.₅TaO₃ on NdScO₃(001)", "structure": "perovskite", "substrate": "NdScO₃", "face": "(001)", "method": {"program": "dft", "version": "0.2.0 for most permittivities and relaxations of superlattices", "settings": "PAW at 520 eV. Each layer is relaxed in r²SCAN as a strained bulk crystal. Its band edges are those of a dielectric-dependent hybrid, which is PBE0 with its share of exact exchange set once to the inverse of the layer's electronic permittivity in r²SCAN. r²SCAN adds the shifts from a finer k-mesh and from spin–orbit coupling. The potentials at the atoms of an r²SCAN superlattice line up the two layers, whose middles are held while the interfaces relax, and the barriers are the mean of its two interfaces'."}, "check_against_measurements": {"summary": "The barrier for holes was compared with five measured junctions (Schafranek et al., 2011; Treske et al., 2015; Baniecki et al., 2017; Kim et al., 2019; Hoffmann et al., 2026), which are too few for a verdict. Two of the five are photoemission values that their authors think 0.3 and 0.4 eV too small, and two more junctions were left out since laboratories disagree. Its mean error was 0.58 eV in a value, more than the measured values' mean size of 0.34 eV, and 0.43 eV in a change between two junctions, which beats predicting no change (0.73 eV) only through one of the five. Two barriers calculated as 1.1 eV were measured as 0.16 and 0.30 eV, and one calculated as −0.54 eV as 0.15 eV. HSE06, which hadn't been chosen beforehand, did better on the same five, with 0.37 eV in a value and 0.16 eV in a change. The barrier for electrons did worse than predicting no change, with a mean error of 1.2 eV on six junctions, whose values were derived from valence offsets and gaps, or from tunnelling fits that their authors call underestimates (Kim et al., 2017 and 2019; Cho et al., 2021). Alloys and the gaps are unchecked.", "properties": {"barrier for holes": {"bar": "missed, with too few cases, an error in a change of 0.43 eV, against a bar of 0.35 and 0.73 for predicting no change, and an error in a value of 0.58 eV, against a bar of 0.17", "least_change_taken_as_resolved": "0.75 eV"}}, "failed": {"barrier for electrons": "an error in a change of 0.83 eV, against a bar of 0.13 and 0.27 for predicting no change"}}, "warnings": "An alloy is one small ordered cell, the interfaces are undoped, and the atoms don't vibrate. Whether a layer could be grown, or would relax its strain, separate or take another structure, is untested. Each bulk layer keeps a centre of inversion, so a ferroelectric is calculated unpolarised. The superlattice's free planes can polarise. In five junctions with a titanate, barring their moves in the plane changed the r²SCAN line-up by up to 0.05 eV. Relaxed in the DFT code's r²SCAN, eleven alloys' lattice constants lay from 0.1% below to 0.8% above the interpolated ones, so an alloy's strains can be out by that much. Two B cations in equal amounts are in rock-salt order, whose gap may be far from a random alloy's. The layers share an AO plane at one interface and a BO₂ plane at the other, and the barriers are the mean of the two. Those planes leave no charge even where the cations' valences differ, so any electron gas is left out.", "definitions": "The barrier for electrons is the second layer's conduction edge less the first's, and that for holes is the first's valence edge less the second's. Of the four methods, the last is the result, and the only one that the check against measurements speaks of. The substrate only sets the lattice in the plane. Strain is positive under tension, against a lattice that in an alloy is interpolated linearly between calculated ones.", "barriers_from_the_first_layer_into_the_second_eV": {"r²SCAN": {"electrons": -1.829, "holes": -0.08}, "HSE06": {"electrons": -2.196, "holes": -0.085}, "dielectric-dependent hybrid": {"electrons": -2.217, "holes": -0.248}, "that hybrid with spin–orbit coupling": {"electrons": -2.37, "holes": -0.249}}, "calculated_alignment": "straddling (type I)", "layers": [{"material": "LaScO₃", "is_an_ordered_model_of_an_alloy": false, "strains_along_the_cell_vectors_in_the_plane_percent": [-0.87, -0.87], "principal_strains_in_the_plane_percent": [-0.87, -0.87], "strain_along_the_growth_percent": 0.62, "mean_bonds_A": {"Sc–O": 2.096}, "mean_B_O_B_angles_degrees": {"in the plane": 149.0, "across the plane": 148.7}, "electronic_permittivity_r2scan": 4.64, "share_of_exact_exchange": 0.215, "orbitals_of_the_edges_r2scan": {"valence": {"O 2p": 0.96, "La 5p": 0.011, "La 5d": 0.019, "La 4f": 0.006}, "conduction": {"O 2p": 0.024, "Sc 3d": 0.631, "La 5d": 0.103, "La 4f": 0.242}}, "gap_eV": {"r²SCAN": 4.462, "HSE06": 5.799, "dielectric-dependent hybrid": 6.185, "that hybrid with spin–orbit coupling": 6.184}, "structure_before_relaxing_A": {"symbols": ["O", "O", "O", "O", "O", "O", "O", "O", "O", "O", "O", "O", "Sc", "Sc", "Sc", "Sc", "La", "La", "La", "La"], "cell": [[5.683, 0.0, 0.0], [0.0, 5.683, 0.0], [0.0, 0.0, 8.149721]], "positions": [[1.278675, 1.562825, -0.20376], [4.120175, 1.278675, 0.20376], [1.562825, 4.404325, -0.20376], [4.404325, 4.120175, 0.20376], [0.284126, 0.0, 2.03743], [2.557374, 2.8415, 2.03743], [1.278675, 1.562825, 4.278621], [4.120175, 1.278675, 3.8711], [1.562825, 4.404325, 4.278621], [4.404325, 4.120175, 3.8711], [-0.284126, 0.0, 6.112291], [3.125626, 2.8415, 6.112291], [0.0, 0.0, 0.0], [2.8415, 2.8415, 0.0], [0.0, 0.0, 4.074861], [2.8415, 2.8415, 4.074861], [2.8415, 0.0, 2.03743], [0.0, 2.8415, 2.03743], [2.8415, 0.0, 6.112291], [0.0, 2.8415, 6.112291]]}, "structure_after_relaxing_A": {"symbols": ["O", "O", "O", "O", "O", "O", "O", "O", "O", "O", "O", "O", "Sc", "Sc", "Sc", "Sc", "La", "La", "La", "La"], "cell": [[5.683, 0.0, 0.0], [0.0, 5.683, 0.0], [0.0, 0.0, 8.156985]], "positions": [[1.167808, 1.678705, 7.732001], [4.009308, 1.162795, 0.424984], [1.673692, 4.520205, 7.732001], [4.515192, 4.004295, 0.424984], [0.547895, 0.162276, 2.039246], [2.293605, 3.003776, 2.039246], [1.167808, 1.678705, 4.503476], [4.009308, 1.162795, 3.653509], [1.673692, 4.520205, 4.503476], [4.515192, 4.004295, 3.653509], [5.135105, -0.162276, 6.117739], [3.389395, 2.679224, 6.117739], [0.0, 0.0, -0.0], [2.8415, 2.8415, -0.0], [0.0, -0.0, 4.078493], [2.8415, 2.8415, 4.078493], [2.89912, -0.222141, 2.039246], [-0.05762, 2.619359, 2.039246], [2.78388, 0.222141, 6.117739], [0.05762, 3.063641, 6.117739]]}}, {"material": "K₀.₅Ag₀.₅TaO₃", "is_an_ordered_model_of_an_alloy": true, "strains_along_the_cell_vectors_in_the_plane_percent": [1.52, 1.52], "principal_strains_in_the_plane_percent": [1.52, 1.52], "strain_along_the_growth_percent": -0.07, "mean_bonds_A": {"Ta–O": 1.999}, "mean_B_O_B_angles_degrees": {"in the plane": 180.0, "across the plane": 180.0}, "electronic_permittivity_r2scan": 5.34, "share_of_exact_exchange": 0.187, "orbitals_of_the_edges_r2scan": {"valence": {"O 2p": 0.842, "Ag 4d": 0.156}, "conduction": {"Ta 5d": 0.98, "Ag 4d": 0.019}}, "gap_eV": {"r²SCAN": 2.552, "HSE06": 3.519, "dielectric-dependent hybrid": 3.719, "that hybrid with spin–orbit coupling": 3.565}, "structure_before_relaxing_A": {"symbols": ["O", "O", "O", "O", "O", "O", "O", "O", "O", "O", "O", "O", "Ta", "Ta", "Ta", "Ta", "K", "Ag", "K", "Ag"], "cell": [[5.683, 0.0, 0.0], [0.0, 5.683, 0.0], [0.0, 0.0, 7.845738]], "positions": [[1.278675, 1.562825, -0.196138], [4.120175, 1.278675, 0.196138], [1.562825, 4.404325, -0.196138], [4.404325, 4.120175, 0.196138], [0.284158, 0.0, 1.961434], [2.557342, 2.8415, 1.961434], [1.278675, 1.562825, 4.119007], [4.120175, 1.278675, 3.726731], [1.562825, 4.404325, 4.119007], [4.404325, 4.120175, 3.726731], [-0.284158, 0.0, 5.884303], [3.125658, 2.8415, 5.884303], [0.0, 0.0, 0.0], [2.8415, 2.8415, 0.0], [0.0, 0.0, 3.922869], [2.8415, 2.8415, 3.922869], [2.8415, 0.0, 1.961434], [0.0, 2.8415, 1.961434], [2.8415, 0.0, 5.884303], [0.0, 2.8415, 5.884303]]}, "structure_after_relaxing_A": {"symbols": ["O", "O", "O", "O", "O", "O", "O", "O", "O", "O", "O", "O", "Ta", "Ta", "Ta", "Ta", "K", "Ag", "K", "Ag"], "cell": [[5.683, 0.0, 0.0], [0.0, 5.683, 0.0], [0.0, 0.0, 7.911593]], "positions": [[1.421173, 1.420317, 7.912053], [4.262271, 1.420761, -0.000567], [1.420729, 4.262239, 7.91216], [4.261827, 4.262683, -0.00046], [-0.000389, -0.000122, 1.977898], [2.841911, 2.84147, 1.977898], [1.421173, 1.420317, 3.955337], [4.262271, 1.420761, 3.956364], [1.420729, 4.262239, 3.95523], [4.261827, 4.262683, 3.956256], [5.683389, 0.000122, 5.933695], [2.841089, 2.84153, 5.933695], [0.0, -0.0, 0.0], [2.8415, 2.8415, 0.0], [0.0, -0.0, 3.955797], [2.8415, 2.8415, 3.955797], [2.841709, -0.000268, 1.977898], [-9.3e-05, 2.841941, 1.977898], [2.841291, 0.000268, 5.933695], [9.3e-05, 2.841059, 5.933695]]}}], "superlattice": {"thicknesses_A": {"K₀.₅Ag₀.₅TaO₃": 21.8, "LaScO₃": 26.5}, "atoms_held": [1, 3, 6, 8, 11, 14, 17, 20, 23, 26, 29, 31, 34, 36, 39, 42, 45, 48, 51, 53, 56, 59, 63, 66, 70, 73, 76, 79, 82, 85, 89, 92, 95, 98, 102, 105, 108, 111, 115, 118], "structure_before_relaxing_A": {"symbols": ["O", "O", "O", "O", "O", "O", "O", "O", "O", "O", "O", "O", "O", "O", "O", "O", "O", "O", "O", "O", "O", "O", "O", "O", "O", "O", "O", "O", "O", "O", "O", "O", "O", "Ta", "Ta", "Ta", "Ta", "Ta", "Ta", "Ta", "Ta", "Ta", "Ta", "Ta", "K", "K", "K", "Ag", "Ag", "Ag", "K", "K", "Ag", "Ag", "Ag", "O", "O", "O", "O", "O", "O", "O", "O", "O", "O", "O", "O", "O", "O", "O", "O", "O", "O", "O", "O", "O", "O", "O", "O", "O", "O", "O", "O", "O", "O", "O", "O", "O", "O", "O", "O", "O", "O", "O", "Sc", "Sc", "Sc", "Sc", "Sc", "Sc", "Sc", "Sc", "Sc", "Sc", "Sc", "Sc", "Sc", "La", "La", "La", "La", "La", "La", "La", "La", "La", "La", "La", "La", "La"], "cell": [[5.683, 0.0, 0.0], [0.0, 5.683, 0.0], [0.0, 0.0, 48.267082]], "positions": [[1.421173, 1.420317, 0.00046], [1.421173, 1.420317, 7.912053], [1.421173, 1.420317, 15.823646], [4.262271, 1.420761, 7.911026], [4.262271, 1.420761, 15.822619], [1.420729, 4.262239, 0.000567], [1.420729, 4.262239, 7.91216], [1.420729, 4.262239, 15.823753], [4.261827, 4.262683, 7.911133], [4.261827, 4.262683, 15.822726], [5.682611, 5.682878, 1.977898], [5.682611, 5.682878, 9.889491], [5.682611, 5.682878, 17.801084], [2.841911, 2.84147, 1.977898], [2.841911, 2.84147, 9.889491], [2.841911, 2.84147, 17.801084], [1.421173, 1.420317, 3.955337], [1.421173, 1.420317, 11.86693], [1.421173, 1.420317, 19.778523], [4.262271, 1.420761, 3.956364], [4.262271, 1.420761, 11.867957], [4.262271, 1.420761, 19.77955], [1.420729, 4.262239, 3.95523], [1.420729, 4.262239, 11.866823], [1.420729, 4.262239, 19.778416], [4.261827, 4.262683, 3.956256], [4.261827, 4.262683, 11.867849], [4.261827, 4.262683, 19.779442], [0.000389, 0.000122, 5.933695], [0.000389, 0.000122, 13.845288], [2.841089, 2.84153, 5.933695], [2.841089, 2.84153, 13.845288], [2.841089, 2.84153, 21.756881], [-0.0, -0.0, -0.0], [-0.0, -0.0, 7.911593], [-0.0, -0.0, 15.823186], [2.8415, 2.8415, 7.911593], [2.8415, 2.8415, 15.823186], [-0.0, -0.0, 3.955797], [-0.0, -0.0, 11.86739], [-0.0, -0.0, 19.778983], [2.8415, 2.8415, 3.955797], [2.8415, 2.8415, 11.86739], [2.8415, 2.8415, 19.778983], [2.841709, 5.682732, 1.977898], [2.841709, 5.682732, 9.889491], [2.841709, 5.682732, 17.801084], [5.682907, 2.841941, 1.977898], [5.682907, 2.841941, 9.889491], [5.682907, 2.841941, 17.801084], [2.841291, 0.000268, 5.933695], [2.841291, 0.000268, 13.845288], [9.3e-05, 2.841059, 5.933695], [9.3e-05, 2.841059, 13.845288], [9.3e-05, 2.841059, 21.756881], [1.167808, 1.678705, 23.371143], [1.167808, 1.678705, 31.528128], [1.167808, 1.678705, 39.685113], [4.009308, 1.162795, 24.221111], [4.009308, 1.162795, 32.378096], [4.009308, 1.162795, 40.535081], [4.009308, 1.162795, 0.424984], [1.673692, 4.520205, 23.371143], [1.673692, 4.520205, 31.528128], [1.673692, 4.520205, 39.685113], [4.515192, 4.004295, 24.221111], [4.515192, 4.004295, 32.378096], [4.515192, 4.004295, 40.535081], [4.515192, 4.004295, 0.424984], [0.547895, 0.162276, 25.835373], [0.547895, 0.162276, 33.992358], [0.547895, 0.162276, 42.149343], [2.293605, 3.003776, 25.835373], [2.293605, 3.003776, 33.992358], [2.293605, 3.003776, 42.149343], [1.167808, 1.678705, 28.299603], [1.167808, 1.678705, 36.456588], [1.167808, 1.678705, 44.613573], [4.009308, 1.162795, 27.449636], [4.009308, 1.162795, 35.606621], [4.009308, 1.162795, 43.763606], [1.673692, 4.520205, 28.299603], [1.673692, 4.520205, 36.456588], [1.673692, 4.520205, 44.613573], [4.515192, 4.004295, 27.449636], [4.515192, 4.004295, 35.606621], [4.515192, 4.004295, 43.763606], [5.135105, 5.520724, 21.756881], [5.135105, 5.520724, 29.913866], [5.135105, 5.520724, 38.070851], [5.135105, 5.520724, 46.227836], [3.389395, 2.679224, 29.913866], [3.389395, 2.679224, 38.070851], [3.389395, 2.679224, 46.227836], [0.0, 0.0, 23.796127], [0.0, 0.0, 31.953112], [0.0, 0.0, 40.110097], [2.8415, 2.8415, 23.796127], [2.8415, 2.8415, 31.953112], [2.8415, 2.8415, 40.110097], [2.8415, 2.8415, -0.0], [0.0, 0.0, 27.87462], [0.0, 0.0, 36.031605], [0.0, 0.0, 44.18859], [2.8415, 2.8415, 27.87462], [2.8415, 2.8415, 36.031605], [2.8415, 2.8415, 44.18859], [2.89912, 5.460859, 25.835373], [2.89912, 5.460859, 33.992358], [2.89912, 5.460859, 42.149343], [5.62538, 2.619359, 25.835373], [5.62538, 2.619359, 33.992358], [5.62538, 2.619359, 42.149343], [2.78388, 0.222141, 21.756881], [2.78388, 0.222141, 29.913866], [2.78388, 0.222141, 38.070851], [2.78388, 0.222141, 46.227836], [0.05762, 3.063641, 29.913866], [0.05762, 3.063641, 38.070851], [0.05762, 3.063641, 46.227836]]}, "structure_after_relaxing_A": {"symbols": ["O", "O", "O", "O", "O", "O", "O", "O", "O", "O", "O", "O", "O", "O", "O", "O", "O", "O", "O", "O", "O", "O", "O", "O", "O", "O", "O", "O", "O", "O", "O", "O", "O", "Ta", "Ta", "Ta", "Ta", "Ta", "Ta", "Ta", "Ta", "Ta", "Ta", "Ta", "K", "K", "K", "Ag", "Ag", "Ag", "K", "K", "Ag", "Ag", "Ag", "O", "O", "O", "O", "O", "O", "O", "O", "O", "O", "O", "O", "O", "O", "O", "O", "O", "O", "O", "O", "O", "O", "O", "O", "O", "O", "O", "O", "O", "O", "O", "O", "O", "O", "O", "O", "O", "O", "O", "Sc", "Sc", "Sc", "Sc", "Sc", "Sc", "Sc", "Sc", "Sc", "Sc", "Sc", "Sc", "Sc", "La", "La", "La", "La", "La", "La", "La", "La", "La", "La", "La", "La", "La"], "cell": [[5.683, 0.0, 0.0], [0.0, 5.683, 0.0], [0.0, 0.0, 48.267082]], "positions": [[1.274188, 1.463213, -0.465612], [1.421173, 1.420317, 7.912053], [1.403295, 1.420108, 15.751552], [4.262271, 1.420761, 7.911026], [4.244406, 1.424832, 15.86043], [1.553662, 4.444448, -0.447937], [1.420729, 4.262239, 7.91216], [1.403131, 4.266241, 15.79043], [4.261827, 4.262683, 7.911133], [4.24065, 4.260336, 15.883302], [5.861543, 5.78359, 1.947764], [5.682611, 5.682878, 9.889491], [5.804114, 5.730118, 17.805535], [2.571505, 2.822832, 2.041205], [2.841911, 2.84147, 9.889491], [2.635529, 2.788895, 17.795937], [1.400034, 1.431534, 4.076762], [1.421173, 1.420317, 11.86693], [1.404119, 1.421787, 20.022816], [4.250604, 1.420034, 3.896409], [4.262271, 1.420761, 11.867957], [4.166625, 1.260649, 19.709588], [1.418855, 4.30478, 4.023249], [1.420729, 4.262239, 11.866823], [1.632402, 4.395959, 19.962858], [4.273374, 4.267282, 3.864826], [4.261827, 4.262683, 11.867849], [4.418329, 4.111553, 19.490885], [-0.051894, -0.006391, 5.940527], [0.000389, 0.000122, 13.845288], [2.863585, 2.859629, 5.939829], [2.841089, 2.84153, 13.845288], [3.214565, 2.826973, 21.675278], [-0.02072, 0.003672, 0.033209], [0.0, 0.0, 7.911593], [0.091955, 0.010579, 15.820516], [2.8415, 2.8415, 7.911593], [2.920284, 2.843004, 15.82209], [0.113041, 0.016573, 3.990155], [0.0, 0.0, 11.86739], [-0.001092, 0.082761, 19.791792], [2.945255, 2.84576, 3.927659], [2.8415, 2.8415, 11.86739], [2.916183, 2.958592, 19.771198], [2.88205, 5.665486, 1.996836], [2.841709, 5.682732, 9.889491], [2.861542, 5.69923, 17.76315], [5.762411, 2.862153, 1.995861], [5.682907, 2.841941, 9.889491], [5.764534, 2.874982, 17.75685], [2.875868, 0.003192, 5.942988], [2.841291, 0.000268, 13.845288], [0.051521, 2.850547, 5.944796], [9.3e-05, 2.841059, 13.845288], [-0.027185, 2.952346, 22.020175], [1.240884, 1.639903, 23.375127], [1.167808, 1.678705, 31.528128], [1.167048, 1.676729, 39.687081], [4.012948, 1.157717, 24.06673], [4.009308, 1.162795, 32.378096], [4.010489, 1.158746, 40.542801], [4.148641, 1.167533, -0.026723], [1.834604, 4.659894, 23.552512], [1.673692, 4.520205, 31.528128], [1.676006, 4.519211, 39.69177], [4.490595, 4.061066, 24.309127], [4.515192, 4.004295, 32.378096], [4.517399, 4.000307, 40.541659], [4.585218, 4.039513, 0.157154], [0.527787, 0.183855, 25.827616], [0.547895, 0.162276, 33.992358], [0.54072, 0.159287, 42.145945], [2.305634, 2.969851, 25.829883], [2.293605, 3.003776, 33.992358], [2.300097, 2.988833, 42.141879], [1.184382, 1.675497, 28.307906], [1.167808, 1.678705, 36.456588], [1.149256, 1.674412, 44.602044], [4.028999, 1.179537, 27.440745], [4.009308, 1.162795, 35.606621], [3.988117, 1.119104, 43.82276], [1.681797, 4.523406, 28.284802], [1.673692, 4.520205, 36.456588], [1.704487, 4.535214, 44.548121], [4.528338, 4.005166, 27.453213], [4.515192, 4.004295, 35.606621], [4.538293, 3.970123, 43.788632], [5.323756, 5.464183, 21.675484], [5.138118, 5.523382, 29.912781], [5.135105, 5.520724, 38.070851], [5.241322, 5.49837, 46.236994], [3.393256, 2.681076, 29.915354], [3.389395, 2.679224, 38.070851], [3.314088, 2.751147, 46.204033], [0.050335, -0.035386, 23.797903], [0.0, 0.0, 31.953112], [-0.001739, -0.002594, 40.10399], [2.825702, 2.877397, 23.801995], [2.8415, 2.8415, 31.953112], [2.844297, 2.837003, 40.106212], [2.876956, 2.861898, 0.022915], [0.004785, 0.006038, 27.869071], [0.0, 0.0, 36.031605], [0.02177, -0.026271, 44.169732], [2.852739, 2.8459, 27.870371], [2.8415, 2.8415, 36.031605], [2.826626, 2.830933, 44.184738], [2.911571, 5.476369, 25.810713], [2.89912, 5.460859, 33.992358], [2.897744, 5.44808, 42.15274], [5.632103, 2.626289, 25.819241], [5.62538, 2.619359, 33.992358], [5.631218, 2.610778, 42.148759], [2.828629, 0.250219, 21.914593], [2.783869, 0.223799, 29.906435], [2.78388, 0.222141, 38.070851], [2.81418, 0.188688, 46.19124], [0.060531, 3.0644, 29.90332], [0.05762, 3.063641, 38.070851], [0.009051, 2.995669, 46.249751]]}}, "run_times": ["r²SCAN relaxation of a strained layer in the DFT code, 4 runs (20 atoms): 29 to 44 s each on 16 vCPUs (AMD EPYC).", "r²SCAN bands and permittivity of a strained layer in the DFT code, 2 runs (20 atoms): 96 to 173 s each on 16 vCPUs (AMD EPYC, Intel Xeon).", "r²SCAN, HSE06, dielectric-dependent hybrid and spin–orbit levels of a strained layer in the DFT code, 2 runs (20 atoms): 137 to 179 s each on 16 vCPUs (AMD EPYC).", "r²SCAN relaxation of the superlattice (120 atoms): 309 s on 16 vCPUs (AMD EPYC)."]}